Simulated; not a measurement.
{"formula": "Ba3Cu2", "space_group": "P-3m1", "property": "electric field gradients and quadrupole couplings", "method": {"name": "r²SCAN", "program": "dft", "known_error": "In our tests on 74 crystals, 83 quadrupole couplings of various elements lay typically 10% from the measured ones, and within 25% four times in five, though small ones can be far off."}, "notes": ["The gradients are for atoms at rest. Vzz is the tensor's principal value of largest size. A coupling is the size of eQVzz/h, for the isotope's tabulated quadrupole moment Q (Stone, IAEA, INDC(NDS)-0833, 2021). A site's number counts its element's sites in the structure's order."], "caution": "Some of these results are doubtful; see the notes after them.", "structure": {"cell": {"a": 5.542, "c": 6.829}, "sites": [["Ba", "1a", 0, 0, 0], ["Ba", "2d", "1/3", "2/3", 0.3241], ["Cu", "2d", "1/3", "2/3", 0.8287]], "relaxed_in": "r²SCAN", "starting_structure": "a guess, made by putting other elements into a known structure and scaling its cell"}, "values": {"sites": {"Ba1": {"Vzz_1e21_V_per_m2": 5.49, "asymmetry": 0.0, "isotope": "137Ba", "quadrupole_coupling_size_MHz": 31.3, "highest_NQR_line_MHz": 15.7}, "Ba2": {"Vzz_1e21_V_per_m2": -2.27, "asymmetry": 0.0, "isotope": "137Ba", "quadrupole_coupling_size_MHz": 12.9, "highest_NQR_line_MHz": 6.47}, "Cu": {"Vzz_1e21_V_per_m2": -0.36, "asymmetry": 0.0, "Vzz_axis": "along c (towards a neighbouring Ba)", "isotope": "63Cu", "quadrupole_coupling_size_MHz": 1.94, "highest_NQR_line_MHz": 0.969}}}, "ground_state": {"method": "r²SCAN", "program": "dft", "energy_above_hull_meV_per_atom": 113, "magnetic_order": "none"}, "notes_on_the_results": {"notes": ["By Löwdin's projections, Cu's d orbitals hold 9.79 electrons, and dxy + dx²−y² − (dxz + dyz)/2 − dz² is 0.00, with z along the axis of Vzz. These counts move charge from anions to cations, so they compare only between sites with like neighbours, and to about 0.03 electron. A positive imbalance makes Vzz more positive, but uneven p orbitals, which aren't counted, often outweigh it.", "At Ba1 and Ba2, a coarser mesh of k-points may change the gradient by up to a quarter, or by 0.04 × 10²¹ V/m² where it is small.", "The remaining notes are on the crystal's structure and ground state.", "Another structure of this formula, one built by analogy with a form of Ba₃Ag₂, in space group R-3, lies 42 meV per atom below the crystal."]}, "run_times": {"this_property": ["r²SCAN single point with electric field gradients (5 atoms, 2,304 k-points): 11 s on 16 vCPUs (AMD EPYC).", "r²SCAN single point with electric field gradients (5 atoms, 1,152 k-points): 20 s on 4 vCPUs (AMD EPYC).", "r²SCAN single point (5 atoms, 486 k-points): 14 s on 4 vCPUs (AMD EPYC).", "Together these used 5.2 vCPU-minutes."]}}